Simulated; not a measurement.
{"formula": "Na2Cd3Si3O10", "space_group": "C2/c", "property": "electric field gradients and quadrupole couplings", "method": {"name": "r²SCAN", "program": "dft", "known_error": "In our tests on 74 crystals, 83 quadrupole couplings of various elements lay typically 10% from the measured ones, and within 25% four times in five, though small ones can be far off."}, "notes": ["The gradients are for atoms at rest. Vzz is the tensor's principal value of largest size. A coupling is the size of eQVzz/h, for the isotope's tabulated quadrupole moment Q (Stone, IAEA, INDC(NDS)-0833, 2021). A site's number counts its element's sites in the structure's order.", "The remaining notes are on the crystal's structure and ground state.", "The gap in r²SCAN is typically 20 to 30% too narrow, by our tests."], "caution": "Some of these results are doubtful; see the notes after them.", "values": {"sites": {"Na": {"Vzz_1e21_V_per_m2": 1.26, "asymmetry": 0.53, "Vzz_axis": "towards a neighbouring O", "isotope": "23Na", "quadrupole_coupling_size_MHz": 3.16, "highest_NQR_line_MHz": 1.65}, "Cd1": {"Vzz_1e21_V_per_m2": 12.3, "asymmetry": 0.44}, "Cd2": {"Vzz_1e21_V_per_m2": 10.9, "asymmetry": 0.13}, "Si1": {"Vzz_1e21_V_per_m2": -3.44, "asymmetry": 0.76}, "Si2": {"Vzz_1e21_V_per_m2": 2.66, "asymmetry": 0.61}, "O1": {"Vzz_1e21_V_per_m2": 4.98, "asymmetry": 0.79, "isotope": "17O", "quadrupole_coupling_size_MHz": 3.08, "highest_NQR_line_MHz": 0.844}, "O2": {"Vzz_1e21_V_per_m2": 6.58, "asymmetry": 0.54, "isotope": "17O", "quadrupole_coupling_size_MHz": 4.07, "highest_NQR_line_MHz": 1.16}, "O3": {"Vzz_1e21_V_per_m2": -3.8, "asymmetry": 0.99, "isotope": "17O", "quadrupole_coupling_size_MHz": 2.35, "highest_NQR_line_MHz": 0.623}, "O4": {"Vzz_1e21_V_per_m2": -4.38, "asymmetry": 0.98, "isotope": "17O", "quadrupole_coupling_size_MHz": 2.71, "highest_NQR_line_MHz": 0.72}, "O5": {"Vzz_1e21_V_per_m2": 3.28, "asymmetry": 0.96, "isotope": "17O", "quadrupole_coupling_size_MHz": 2.03, "highest_NQR_line_MHz": 0.54}}}, "structure": {"cell": {"a": 16.522, "b": 5.11, "c": 10.98, "beta": 93.81}, "sites": [["Na", "8f", 0.0465, 0.2385, 0.9676], ["Cd", "4c", 0.25, 0.25, 0], ["Cd", "8f", 0.1577, 0.2148, 0.7063], ["Si", "4e", 0, 0.185, 0.25], ["Si", "8f", 0.1506, 0.3091, 0.3991], ["O", "8f", 0.0461, 0.0165, 0.1518], ["O", "8f", 0.0625, 0.3923, 0.3263], ["O", "8f", 0.1475, 0.4415, 0.5332], ["O", "8f", 0.1569, 0.0061, 0.8966], ["O", "8f", 0.2206, 0.4656, 0.3293]], "relaxed_in": "r²SCAN", "starting_structure": "a measured one from the Crystallography Open Database"}, "ground_state": {"method": "r²SCAN", "program": "dft", "energy_above_hull_meV_per_atom": 0, "magnetic_order": "none"}, "notes_on_the_results": {"notes": ["Where the asymmetry is near 1, Vzz's sign and axis say little."]}, "run_times": {"this_property": ["r²SCAN single point with electric field gradients (36 atoms, 96 k-points): 14 s on 16 vCPUs (AMD EPYC)."]}}